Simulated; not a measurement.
{"formula": "KCm2NbO6", "space_group": "C2/m", "property": "relaxed structure and formation energy", "method": {"name": "r²SCAN", "program": "dft", "known_error": "On compounds of Pa to Cm in our tests, with or without rVV10, it missed over 50 measured formation enthalpies by 0.07 to 0.08 eV per atom and 147 volumes by 2.2% on average."}, "notes": ["DFT took every step of the relaxation. No distortion of lower symmetry was looked for, except any that an order of spins or orbitals brings, so the crystal may be unstable against one.", "The values with spin–orbit coupling rest on a further run, with no atom moved and the spins started along c. All the others leave it out. With Pa to Cm we haven't tested the coupling's effect on the formation energy against measurement, and it can differ much between functionals and between programs.", "The hull is built from a list of measured and predicted phases of these elements, in the same method. Most of those were relaxed by a learned potential and then loosely by DFT, which in a few left the potential's cell as it was.", "In our tests the cohesive energies of 22 transition metals missed by 0.4 eV per atom on average, and a compound carries its elements' errors in proportion.", "In our tests the cohesive energies of Th to Cm missed by up to 1 eV per atom.", "The density takes Cm's mass number as 247.", "A label such as Cm1 counts that element's sites, in the structure's order.", "The formation energy is relative to bcc K, antiferromagnetic distorted double hcp Cm, bcc Nb and O₂ molecules.", "Our list of phases has no other structure of this formula, so none was compared.", "Nearly all the compounds of Cm from which the hull is built are copies of like elements' compounds, so a missing competing phase is likelier than usual.", "Curium has no stable isotope, so this crystal is radioactive.", "Its gap is called direct or indirect in the zone of the magnetic cell, which is twice as large as the crystal's primitive cell and folds its bands.", "The gap in r²SCAN is typically 20 to 30% too narrow, by our tests.", "With spin–orbit coupling a gap in r²SCAN is usually too narrow, so it needn't be nearer the real one than the gap without.", "r²SCAN can choose the wrong magnetic order, or give one to a crystal that really has none."], "caution": "Some of these results are doubtful; see the notes after them.", "structure": {"cell": {"a": 12.536, "b": 5.686, "c": 8.716, "beta": 105.95}, "sites": [["K", "4i", 0.1155, 0, 0.4784], ["Cm", "4i", 0.1292, 0, 0.9295], ["Cm", "4i", 0.4115, 0, 0.7969], ["Nb", "4i", 0.3411, 0, 0.2973], ["O", "4g", 0, 0.2509, 0], ["O", "4i", 0.3265, 0, 0.5009], ["O", "8j", 0.0479, 0.2667, 0.7091], ["O", "8j", 0.2348, 0.2343, 0.168]], "relaxed_in": "r²SCAN", "before_relaxation": {"source": "a guess, made by putting other elements into another crystal's structure, with its cell estimated from like compounds, by learned potentials and a fit to DFT's volumes", "space_group": "C2/m", "cell": {"a": 12.505, "b": 5.674, "c": 8.707, "beta": 105.95}, "sites": [["K", "4i", 0.1156, 0, 0.4783], ["Cm", "4i", 0.1288, 0, 0.9311], ["Cm", "4i", 0.4129, 0, 0.8001], ["Nb", "4i", 0.3408, 0, 0.2961], ["O", "4g", 0, 0.2502, 0], ["O", "4i", 0.3274, 0, 0.5032], ["O", "8j", 0.0474, 0.2649, 0.7119], ["O", "8j", 0.2334, 0.2366, 0.1648]]}}, "values": {"formation_energy_eV_per_atom": -3.164, "energy_above_hull_meV_per_atom": 0, "cohesive_energy_eV_per_atom": 6.35, "band_gap_eV": 2.81, "gap_is_direct": false, "least_direct_gap_eV": 2.83, "density_g_per_cm3": 8.03, "volume_Å3_per_atom": 14.93, "magnetic_order": "antiferromagnetic", "kind_of_order_is_decided_in_this_method": true, "net_moment_μB_per_formula_unit": 0.0, "formation_energy_with_spin_orbit_eV_per_atom": -3.148, "band_gap_with_spin_orbit_eV": 2.54, "dimensions_of_bonding": 3, "is_polar": false, "nearest_neighbours_Å": {"Nb–O": 1.83, "Cm–O": 2.3, "K–O": 2.6}, "neighbours": {"K": "7 O at 2.60 to 2.93 Å [2 more O at 3.48 Å]", "Cm1": "8 O at 2.36 to 2.59 Å [CmO₈ cube]", "Cm2": "7 O at 2.30 to 2.51 Å", "Nb": "5 O (1 at 1.83, 2 at 1.93 and 2 at 2.00 Å) [NbO₅ square pyramid]", "O1": "4 Cm (2 at 2.30 and 2 at 2.36 Å)", "O2": "1 Nb at 1.83 Å, 1 Cm at 2.51 Å and 3 K (1 at 2.60 and 2 at 2.93 Å)", "O3": "1 Nb at 1.93 Å, 2 Cm at 2.44 and 2.45 Å and 2 K at 2.71 and 2.83 Å", "O4": "1 Nb at 2.00 Å and 3 Cm (1 at 2.46, 1 at 2.52 and 1 at 2.59 Å)"}, "shortest_distances_of_other_pairs_Å": {"K–K": 3.02, "K–Nb": 3.41, "Cm–Nb": 3.42, "Cm–Cm": 3.62, "K–Cm": 3.68}, "lowest_mixture_of_other_formulas": [{"formula": "Cm3NbO7", "space_group": "Pnma", "share_of_atoms": 0.733, "formation_energy_eV_per_atom": -3.416, "structure_is_by_analogy": true}, {"formula": "K3NbO4", "space_group": "P-1", "share_of_atoms": 0.267, "formation_energy_eV_per_atom": -2.393, "structure_is_by_analogy": true}], "energy_above_that_mixture_meV_per_atom": -21}, "notes_on_the_results": {"notes": ["Through its 8 O, Cm1 shares edges with 8 Cm and 3 Nb. Through its 7 O, Cm2 shares edges with 6 Cm and 1 Nb, and corners with 3 Nb. Through its 5 O, Nb shares edges with 4 Cm, and corners with 3 Cm. That count leaves out K.", "The relaxed crystal is itself among the listed phases, one built by analogy with a form of KNd₂NbO₆.", "Its band edges weren't searched for again with spin–orbit coupling, so its gap with that may be too wide."]}, "run_times": {"relaxation_and_ground_state": ["r²SCAN single point, 11 runs (20 atoms, spin-polarised): from 38 s to 76 s (both of those: 30 k-points, light settings) on 4 vCPUs (Intel Xeon), summing to 11 min.", "r²SCAN single point, 23 runs (spin-polarised): from 12 s (40 atoms, 16 k-points, light settings) to 53 s (20 atoms, 162 k-points) on 16 vCPUs, summing to 9.0 min.", "r²SCAN relaxation (20 atoms, 36 k-points, spin-polarised, 7 steps): 55 s on 16 vCPUs (Intel Xeon).", "r²SCAN single point with band energies, 3 runs (40 atoms, spin-polarised): from 24 s (16 k-points, bands at 11 k-points) to 2.4 min (81 k-points, bands at 62 k-points) on 16 vCPUs, summing to 4.4 min.", "r²SCAN+SOC single point with band energies (40 atoms, 16 k-points, bands at 11 k-points): 14 min on 16 vCPUs (Intel Xeon).", "Together these used 8.4 vCPU-hours."]}}